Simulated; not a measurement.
{"formula": "CaInGaSn", "space_group": "Pmmm", "property": "orbital make-up of the electronic states", "method": {"name": "r²SCAN, with Löwdin's projections of the states", "program": "our DFT code", "known_error": "In our tests on 61 crystals, our DFT code and VASP agreed within 0.05 eV on a centre and 1 point on a share nine times in ten, but another choice of orbitals often changes a share by 10 to 60% of itself, and typically moves a centre by 0.1 eV, or by 0.3 for an early metal's d and 0.7 for a metal's p."}, "notes": ["Our DFT code projects the states on free atoms' orbitals, made orthogonal by Löwdin's method, and our own script averages over energy, so counts and shares are approximate.", "A shell's centre is the mean energy of the middle 80% of its filled states, over all its element's atoms, and its marks are the means around their 10% and 90% points. Its count includes its share of the bonds, so a formally empty shell has one too.", "Energies are from the Fermi level, and states are counted down to −17 eV. A shell may have gaps between its marks, so its centre is a mean and needn't be a level. Weight in a distant band can pull a mark far out, and the centre too.", "Densities of states are of both spins, and are converged to about 5%, except beside narrow peaks and in dips. Those at the Fermi level are averaged over about 0.1 eV, so beside a steep edge they take in its tail.", "The rest of the states lies in shells that aren't named, such as most elements' outer s, or in no orbital, as between the atoms. Most metals' empty p shells aren't projected on, so their neighbours' counts and shares take in part of that weight.", "The empty d shell of Ca is projected on for the shares, and not for the counts.", "The d shell of Ca is wide enough to take in part of the neighbours' states, so its weight at the Fermi level can be too high.", "These states are calculated without spin–orbit coupling, which would split In 5p and Sn 5p.", "The remaining notes are on the crystal's structure and ground state.", "r²SCAN puts grey tin, the reference for Sn, about 0.1 eV per atom too far below white tin, the metal (against the real difference in Mehl et al., arXiv:2010.07168). So a metal's formation energy can be about 0.1 eV too high for each Sn atom, as our fit to measured intermetallics also finds, with a wide scatter. That changes its energy above the hull only where elemental Sn is a competing phase."], "values": {"filled_shells": {"In 5s": {"electrons_per_atom": 1.3, "centre_eV": -5.11, "lower_mark_eV": -8.6, "upper_mark_eV": -1.5}, "In 5p": {"electrons_per_atom": 2.0, "centre_eV": -3.24, "lower_mark_eV": -8.1, "upper_mark_eV": -0.6}, "Ga 4s": {"electrons_per_atom": 1.5, "centre_eV": -5.3, "lower_mark_eV": -8.3, "upper_mark_eV": -1.2}, "Ga 4p": {"electrons_per_atom": 2.1, "centre_eV": -2.66, "lower_mark_eV": -7.4, "upper_mark_eV": -0.5}, "Sn 5s": {"electrons_per_atom": 1.5, "centre_eV": -6.94, "lower_mark_eV": -9.2, "upper_mark_eV": -2.6}, "Sn 5p": {"electrons_per_atom": 2.8, "centre_eV": -2.56, "lower_mark_eV": -6.4, "upper_mark_eV": -0.5}}, "states_at_the_fermi_level_per_eV_per_atom": 0.4, "mean_states_per_eV_per_atom_in_ranges_from_the_fermi_level": {"−1.5 to 0 eV": 0.48, "−0.3 to 0 eV": 0.44, "0 to 0.3 eV": 0.38, "0 to 1.5 eV": 0.4}, "shares_at_the_fermi_level_percent": {"Sn 5p": 24, "Ca 3d": 20, "Ga 4p": 18, "In 5p": 17, "Ga 4s": 7, "In 5s": 6, "Sn 5s": 4, "the rest": 3}, "states_at_the_fermi_level_per_eV_per_atom_of_its_element": {"Ca 3d": 0.31, "In 5s": 0.095, "In 5p": 0.27, "Ga 4s": 0.12, "Ga 4p": 0.29, "Sn 5s": 0.058, "Sn 5p": 0.39}}, "structure": {"cell": {"a": 4.425, "b": 4.627, "c": 4.733}, "sites": [["Ca", "1a", 0, 0, 0], ["In", "1g", 0, 0.5, 0.5], ["Ga", "1f", 0.5, 0.5, 0], ["Sn", "1d", 0.5, 0, 0.5]], "relaxed_in": "r²SCAN", "starting_structure": "a calculated one from the Alexandria database"}, "ground_state": {"method": "r²SCAN", "program": "our DFT code", "energy_above_hull_meV_per_atom": 109, "magnetic_order": "none"}, "notes_on_the_results": {"notes": ["Within 1.5 eV of the Fermi level the density of states, per eV and atom and averaged over about 0.1 eV, is highest (0.52) at −1.25 eV. Within 1.5 eV of the Fermi level it is lowest (0.33) at +1.10 eV."]}, "run_times": {"this_property": ["Our DFT code, r²SCAN single point with density of states, 2 runs (4 atoms, 8×8×8 k-mesh, 2,940-point k-mesh for the density of states): 39 to 41 s each on 4 vCPUs (AMD EPYC).", "Of these, the runs added for the analysis of the shells (methods run: r²SCAN) used 2.7 vCPU-minutes.", "Of these, the runs added for the analysis of the Fermi level (methods run: r²SCAN) used 2.6 vCPU-minutes.", "A calculation may also rest on runs that weren't added for it."]}}